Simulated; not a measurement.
{"formula": "Sc6CuAu5", "space_group": "Cmmm", "property": "Bader charges", "method": {"name": "r²SCAN, with Bader's analysis of the density", "program": "our DFT code", "known_error": "In our tests on over 100 crystals, our DFT code's and VASP's mean charges of an element differed by 0.01 e in the median, and by about 0.3 e at most, in perchlorates, where our DFT code's match a calculation with all the electrons."}, "notes": ["Sites are numbered by element in the order of the structure's list, and are given only where an element's atoms differ by 0.05 e or more.", "A Bader charge is not an oxidation state: in a salt it's usually smaller, and in an alloy it also counts how the atoms share the space.", "Our own script averages the atoms' charges, and gives any maximum of the density on a bond between two like atoms of a non-metal or metalloid to those atoms.", "Electrons between the atoms, as in an electride, count as an atom's unless the density has a maximum there.", "The values leave out spin–orbit coupling."], "structure": {"cell": {"a": 4.736, "b": 14.32, "c": 6.738}, "sites": [["Sc", "4k", 0, 0, 0.2506], ["Sc", "8n", 0, 0.335, 0.2454], ["Cu", "2b", 0.5, 0, 0], ["Au", "2c", 0.5, 0, 0.5], ["Au", "4i", 0, 0.155, 0], ["Au", "4j", 0, 0.1733, 0.5]], "relaxed_in": "r²SCAN", "starting_structure": "a calculated one from the Alexandria database"}, "values": {"mean_charges_e": {"Sc": 1.63, "Cu": -1.04, "Au": -1.75}, "charges_of_unlike_sites_e": {"Au1": -1.83, "Au2": -1.86, "Au3": -1.6}, "mean_basin_volumes_Å3": {"Sc": 11.1, "Cu": 20.7, "Au": 28.2}}, "ground_state": {"method": "r²SCAN", "program": "our DFT code", "energy_above_hull_meV_per_atom": 3, "magnetic_order": "none"}, "run_times": {"this_property": ["Our DFT code, r²SCAN single point with Bader charges (12 atoms, 384 k-points): 50 s on 4 vCPUs (AMD EPYC)."]}}